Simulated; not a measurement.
{"formula": "K2PbSnCl6", "space_group": "R3", "property": "effective masses", "method": {"name": "r²SCAN+rVV10 without spin–orbit coupling or phonons, as the bare bands' conductivity masses, averaged over each edge's carriers at 300 K", "program": "The DFT code and BoltzTraP2 26.3.1", "known_error": "Without spin–orbit coupling, masses in compounds of Tl, Pb, Bi, Po or At can be far off, and in our tests on two lead chalcogenides were about four times the measured ones or more."}, "notes": ["A carrier's mass is the harmonic mean over directions.", "The distance to the next band is the least at one k-point, among the states within 0.1 eV of the edge.", "Spin–orbit coupling on its heavy atoms can change the masses markedly.", "Coordinates of k are in the reciprocal axes of the conventional cell.", "The remaining notes are on the crystal's structure and ground state.", "Without spin–orbit coupling, the gap in r²SCAN+rVV10 of a halide of Tl or Pb is typically about 10% too narrow.", "With spin–orbit coupling a gap in r²SCAN+rVV10 is usually too narrow, so it needn't be nearer the real one than the gap without."], "values": {"electron_mass_mₑ": 1.4, "electron_masses_by_direction_mₑ": {"in the ab plane": 1.4, "along c": 1.4}, "electron_density_of_states_mass_mₑ": 4.8, "effective_density_of_conduction_states_at_300_K_per_cm3": 2.6e+20, "conduction_bottom_at": "near k = (0.08, 0.06, 0.23)", "distance_to_the_next_conduction_band_eV": 0.0, "hole_mass_mₑ": 0.9, "hole_masses_by_direction_mₑ": {"in the ab plane": 0.8, "along c": 1.2}, "hole_density_of_states_mass_mₑ": 0.86, "effective_density_of_valence_states_at_300_K_per_cm3": 2e+19, "valence_top_at": "Γ", "distance_to_the_next_valence_band_eV": 1.25}, "structure": {"cell": {"a": 7.818, "c": 17.817}, "sites": [["K", "3a", 0, 0, 0], ["K", "3a", 0, 0, 0.5006], ["Pb", "3a", 0, 0, 0.2287], ["Sn", "3a", 0, 0, 0.7281], ["Cl", "9b", 0.0708, 0.3768, 0.7987], ["Cl", "9b", 0.08, 0.7002, 0.3024]], "relaxed_in": "r²SCAN+rVV10", "starting_structure": "a calculated one from the Alexandria database"}, "ground_state": {"method": "r²SCAN+rVV10", "program": "dft", "energy_above_hull_meV_per_atom": 45, "magnetic_order": "none"}, "run_times": {"this_property": ["r²SCAN+rVV10 single point with band energies, 2 runs (10 atoms, 3×3×3 k-mesh): 5 s (bands at 1 k-point) and 13 s (bands at 30 k-points) on 4 vCPUs (AMD EPYC).", "r²SCAN+rVV10 single point with band energies, 5 runs (10 atoms, 3×3×3 k-mesh): from 11 s (bands at 216 k-points) to 23 s (bands at 320 k-points) on 16 vCPUs (AMD EPYC), summing to 70 s.", "BoltzTraP2, band interpolation and Boltzmann transport (10 atoms, 4 bands, 696 irreducible k-points): 20 s on 4 vCPUs (AMD EPYC).", "Together these used 21 vCPU-minutes."]}}